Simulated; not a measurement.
{"reaction": "MgCl(OSiMe3) → MgCl + OSiMe3", "what": "Loss of OSiMe3 from chloro(trimethylsiloxo)magnesium as a radical, in the gas", "ligands": {"OSiMe3": "trimethylsiloxo"}, "about": "Each species is calculated as one uncharged molecule in vacuum, in its lowest form found, whatever its form in a real solid, liquid or vapour. Molecules are chosen to fill series, and some have never been made.", "series": ["Loss of OSiMe3 from MCl(OSiMe3) as a radical, in the gas", "Loss of X from MgClX as a radical, in the gas", "Loss of OSiMe3 from Mg(OSiMe3)Z as a radical, in the gas"], "method": {"program": "The DFT code, in Gaussian basis sets, with all electrons and scalar relativity (X2C).", "structures": "Shapes, conformers and spins were searched with the learned potential OrbMol-v2. The lowest few of each spin were then relaxed in PBE0-D3(BJ), which also gave the harmonic vibrations. That used x2c-TZVPPall on C and H, and the energies' basis on other atoms.", "energies": "Single points on those structures, each with a search for lower electronic states, in x2c-TZVPPall (quadruple zeta from K on) with added diffuse functions, and with no counterpoise correction. Open shells are unrestricted, and so is a singlet where that lowers it. Each species has the spin that is lowest in ωB97M-V, which is the main method. ωB97M(2) is a double hybrid.", "CCSD(T)": "On restricted Hartree–Fock orbitals, in x2c-TZVPPall, plus MP2's change on going to x2c-QZVPPall with added diffuse functions. Hf to Hg instead have cc-pwCVTZ-PP and cc-pwCVQZ-PP, with core potentials. The valence is correlated, with any shells just under it, and the rest is frozen. It isn't extrapolated to a complete basis.", "thermal_terms": "An ideal gas at 1 bar, of rigid rotors with PBE0-D3(BJ)'s unscaled harmonic vibrations. The entropy of modes under about 100 cm⁻¹ is damped by Grimme's formula. Only one conformer counts, so entropies and free energies of floppy molecules are rough. All the methods share these terms, and the spin–orbit shift.", "charges_and_bond_orders": "Intrinsic charges and spin populations come from the DFT code's own form of intrinsic atomic orbitals, and bond orders are Wiberg–Mayer indices in similar orbitals.", "spin_orbit_coupling": "Only degenerate radicals' first-order lowering is counted, from their PBE0 orbitals, or for a free atom from the DFT code's built-in PBE atom."}, "check_against_measurements": "This reaction counts as unchecked, as the check had too few cases like it. On 36 measured main-group bond enthalpies (nearly all to H, halogens or alkyls, and none of them to Ga or In), ωB97M-V is off by a mean of 10 kJ/mol (3.1%), and passes the marks that were set beforehand.", "check_of_the_search": "Of 139 random reactions that were searched again, with 2.5 times the effort and other random starts, 0 of 263 species and 2 of 32 saddles came out over 4 kJ/mol lower. The largest fall in a barrier was 41 kJ/mol (13%). The reaction enthalpies moved by a mean of 0.1 kJ/mol (0.04%). That leaves out 1 whose repeat hadn't ended.", "products_less_reactants": {"enthalpy_at_298_K_kJ_per_mol": {"ωB97M-V": 479.4, "PBE0-D3(BJ)": 450.4, "r²SCAN-D4": 451.7, "ωB97M(2)": 468.9, "CCSD(T)": 489.6}, "agreement": "The 5 values agree on its sign. They span 39 kJ/mol, or 8% of ωB97M-V's.", "its_parts_kJ_per_mol": {"ωB97M-V electronic energy": 486.6, "spin–orbit shift": -0.7, "PBE0-D3(BJ) zero-point energy": -7.6, "heating to 298 K": 1.2}, "PBE0-D3(BJ)_entropy_at_298_K_J_per_mol_K": 164, "ωB97M-V_Gibbs_energy_at_1_bar_kJ_per_mol": {"298 K": 431, "500 K": 396, "700 K": 361}, "D3(BJ)_dispersion's_part_of_PBE0's_value_kJ_per_mol": 5.5}, "the_broken_bond_in_PBE0-D3(BJ)": {"ligand": "OSiMe3", "distances_Å": {"Mg–O": 1.775}, "bond_order": 0.29, "relaxed_force_constant_N_per_m": 351, "ligand's_intrinsic_charge_e": -0.87, "ligand's_Bader_charge_e": -0.87, "electronic_energy_to_part_the_unrelaxed_fragments_kJ_per_mol": 465, "their_relaxation_afterwards_kJ_per_mol": {"the rest": -1, "the ligand": -8}}, "ceilings_on_the_rate": {"method": "A rough ceiling, as no path was searched: the equilibrium constant, times the rate at which the two products would rejoin if every collision of hard spheres 5 Å across did so, and at most kT/h. A barrier to rejoining, a change of spin or the need to line up makes the real rate lower, perhaps by powers of ten. It's the forward rate alone, in the high-pressure limit, so a small molecule at a reactor's pressure can be far slower, and a surface far faster. The rates aren't checked against measurements, and an error of 10 kJ/mol changes one 8-fold at 300 °C. The methods share their entropies, whose error can be tenfold too, and isn't in the spread.", "200 °C": {"log10_of_the_rate_per_s": {"ωB97M-V": -34.4, "PBE0-D3(BJ)": -31.2, "r²SCAN-D4": -31.3, "ωB97M(2)": -33.2, "CCSD(T)": -35.5}, "spread_across_methods_in_powers_of_ten": 4.3, "in_ωB97M-V": {"set_by": "the products' parting", "ΔH_kJ_per_mol": 478, "log10_of_the_prefactor_of_exp(−ΔH/RT)_per_s": 18.4}}, "300 °C": {"log10_of_the_rate_per_s": {"ωB97M-V": -25.1, "PBE0-D3(BJ)": -22.5, "r²SCAN-D4": -22.6, "ωB97M(2)": -24.2, "CCSD(T)": -26.1}, "spread_across_methods_in_powers_of_ten": 3.6, "in_ωB97M-V": {"set_by": "the products' parting", "ΔH_kJ_per_mol": 477, "log10_of_the_prefactor_of_exp(−ΔH/RT)_per_s": 18.4}}, "400 °C": {"log10_of_the_rate_per_s": {"ωB97M-V": -18.6, "PBE0-D3(BJ)": -16.4, "r²SCAN-D4": -16.5, "ωB97M(2)": -17.8, "CCSD(T)": -19.4}, "spread_across_methods_in_powers_of_ten": 3.0, "in_ωB97M-V": {"set_by": "the products' parting", "ΔH_kJ_per_mol": 476, "log10_of_the_prefactor_of_exp(−ΔH/RT)_per_s": 18.3}}}, "species": [{"species": "MgCl(OSiMe3)", "name": "chloro(trimethylsiloxo)magnesium", "formula": "C3H9ClMgOSi", "spin": "singlet", "starts_relaxed": {"by the learned potential": 32, "by DFT, until clearly higher": 1}, "in_PBE0-D3(BJ)": {"bonds_to_the_centre": [{"ligand": "Cl", "count": 1, "distances_Å": {"Mg–Cl": 2.174}, "bond_order": 0.39, "relaxed_force_constant_N_per_m": 206, "ligand's_intrinsic_charge_e": -0.8}, {"ligand": "OSiMe3", "count": 1, "distances_Å": {"Mg–O": 1.775}, "bond_order": 0.29, "relaxed_force_constant_N_per_m": 351, "ligand's_intrinsic_charge_e": -0.87}], "angles_degrees": {"Cl–Mg–O": [180]}, "centre's_charge_e": {"intrinsic": 1.67, "Bader": 1.73}, "dipole_moment_D": 0.98, "highest_filled_level_eV": -7.7, "orbital_gap_eV": 6.16, "zero_point_energy_kJ_per_mol": 305.7, "entropy_at_298_K_J_per_mol_K": 437, "strongest_harmonic_infrared_bands_[cm⁻¹,km/mol]": [[126, 94], [852, 211], [1086, 631], [1270, 132], [3125, 88]], "atoms_Å": "Mg 0.000 0.000 0.000; Cl -0.156 0.588 -2.087; C -0.338 0.515 4.356; Si 0.219 -0.905 3.268; C 1.992 -1.340 3.688; C -0.871 -2.393 3.594; O 0.114 -0.476 1.706; H -0.276 0.252 5.415; H -1.374 0.790 4.142; H 0.283 1.399 4.196; H 2.656 -0.490 3.515; H 2.092 -1.632 4.736; H 2.347 -2.173 3.075; H -0.568 -3.244 2.979; H -0.817 -2.703 4.641; H -1.917 -2.171 3.367"}}, {"species": "MgCl", "name": "magnesium monochloride", "formula": "ClMg", "spin": "doublet", "⟨S²⟩_in_ωB97M-V": 0.751, "starts_relaxed": {"by the learned potential": 8, "by DFT, until clearly higher": 1}, "in_PBE0-D3(BJ)": {"bonds_to_the_centre": [{"ligand": "Cl", "count": 1, "distances_Å": {"Mg–Cl": 2.211}, "bond_order": 0.33, "relaxed_force_constant_N_per_m": 173, "ligand's_intrinsic_charge_e": -0.87}], "centre's_charge_e": {"intrinsic": 0.87, "Bader": 0.87}, "centre's_intrinsic_spin_population": 0.88, "dipole_moment_D": 3.41, "highest_filled_level_eV": -5.79, "orbital_gap_eV": 2.95, "zero_point_energy_kJ_per_mol": 2.7, "entropy_at_298_K_J_per_mol_K": 234, "strongest_harmonic_infrared_bands_[cm⁻¹,km/mol]": [[452, 73]], "atoms_Å": "Mg 0.000 0.000 0.000; Cl 0.024 0.766 2.074"}}, {"species": "OSiMe3", "name": "trimethylsiloxyl radical", "formula": "C3H9OSi", "smiles": "C[Si](C)(C)[O]", "spin": "doublet", "⟨S²⟩_in_ωB97M-V": 0.754}], "run_times": ["search over shapes, conformers and spins, with the learned potential OrbMol-v2, 3 runs (2 to 16 atoms): 18 to 39 s each on 4 vCPUs (AMD EPYC).", "PBE0-D3(BJ) relaxations and vibrations, in the DFT code (16 atoms): 86 s on 8 vCPUs (AMD EPYC).", "single points in four functionals, with PBE0's charges and bond orders, in the DFT code (16 atoms): 79 s on 8 vCPUs (AMD EPYC).", "PBE0-D3(BJ) relaxations and vibrations, in the DFT code, 2 runs (2 to 14 atoms): 16 to 65 s each on 4 vCPUs (AMD EPYC).", "single points in four functionals, with PBE0's charges and bond orders, in the DFT code, 2 runs (2 to 14 atoms): 14 to 90 s each on 4 vCPUs (AMD EPYC).", "CCSD(T) in a triple-zeta basis, and MP2 in a quadruple-zeta one, in the DFT code, 2 runs (14 to 16 atoms): 172 to 217 s each on 16 vCPUs (AMD EPYC).", "CCSD(T) in a triple-zeta basis, and MP2 in a quadruple-zeta one, in the DFT code (2 atoms): 9 s on 4 vCPUs (AMD EPYC).", "PBE0-D3(BJ) single points of the two unrelaxed fragments, in the DFT code (14 atoms): 17 s on 4 vCPUs (AMD EPYC)."]}